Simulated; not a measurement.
{"formula": "SeBr2Cl3F6", "space_group": "C2/m", "property": "orbital make-up of the electronic states", "method": {"name": "r²SCAN+rVV10, with Löwdin's projections of the states", "program": "our DFT code", "known_error": "In our tests on 61 crystals, our DFT code and VASP agreed within 0.05 eV on a centre and 1 point on a share nine times in ten, but another choice of orbitals often changes a share by 10 to 60% of itself, and typically moves a centre by 0.1 eV, or by 0.3 for an early metal's d and 0.7 for a metal's p."}, "notes": ["Our DFT code projects the states on free atoms' orbitals, made orthogonal by Löwdin's method, and our own script averages over energy, so counts and shares are approximate.", "A shell's centre is the mean energy of the middle 80% of its filled states, over all its element's atoms, and its marks are the means around their 10% and 90% points. Its count includes its share of the bonds, so a formally empty shell has one too.", "What a shell has below the lowest energy that is counted, as in the 2s bands of N, O and F, is left out, so its count can be short.", "Energies are from the Fermi level, and states are counted down to −12 eV. A shell may have gaps between its marks, so its centre is a mean and needn't be a level. Weight in a distant band can pull a mark far out, and the centre too.", "Densities of states are of both spins, and are converged to about 5%, except beside narrow peaks and in dips. Those at the Fermi level are averaged over about 0.1 eV, so beside a steep edge they take in its tail.", "The rest of the states lies in shells that aren't named, such as most elements' outer s, or in no orbital, as between the atoms.", "These states are calculated without spin–orbit coupling, which would split Br 4p and Se 4p."], "caution": "The crystal's structure or ground state is in some doubt; see the notes after the results.", "values": {"filled_shells": {"Se 4p": {"electrons_per_atom": 1.1, "centre_eV": -9.78, "lower_mark_eV": -9.9, "upper_mark_eV": -9.6}, "Br 4p": {"electrons_per_atom": 4.6, "centre_eV": -3.11, "lower_mark_eV": -6.0, "upper_mark_eV": -1.0}, "Cl 3p": {"electrons_per_atom": 5.1, "centre_eV": -2.56, "lower_mark_eV": -5.5, "upper_mark_eV": -1.1}, "F 2p": {"electrons_per_atom": 5.3, "centre_eV": -5.91, "lower_mark_eV": -9.0, "upper_mark_eV": -4.4}}, "states_at_the_fermi_level_per_eV_per_atom": 0.11, "mean_states_per_eV_per_atom_in_ranges_from_the_fermi_level": {"−1.5 to 0 eV": 0.28, "−0.3 to 0 eV": 0.088, "0 to 0.3 eV": 0.14, "0 to 1.5 eV": 0.16}, "shares_at_the_fermi_level_percent": {"Cl 3p": 49, "Br 4p": 44, "the rest": 7}, "states_at_the_fermi_level_per_eV_per_atom_of_its_element": {"Se 4p": 0.0, "Br 4p": 0.29, "Cl 3p": 0.21, "F 2p": 0.0}}, "structure": {"cell": {"a": 16.441, "b": 7.586, "c": 4.597, "beta": 111.11}, "sites": [["Se", "2a", 0, 0, 0], ["Br", "4i", 0.3465, 0, 0.4942], ["Cl", "2d", 0, 0.5, 0.5], ["Cl", "4f", 0.25, 0.25, 0.5], ["F", "4i", 0.0678, 0, 0.3804], ["F", "8j", 0.0624, 0.1588, 0.9226]], "relaxed_in": "r²SCAN+rVV10", "starting_structure": "a calculated one from the Alexandria database"}, "ground_state": {"method": "r²SCAN+rVV10", "program": "our DFT code", "energy_above_hull_meV_per_atom": 106, "magnetic_order": "none"}, "notes_on_the_results": {"notes": ["Within 1.5 eV of the Fermi level the density of states, per eV and atom and averaged over about 0.1 eV, is highest (0.77) at the upper end of that range. Within 1.5 eV of the Fermi level it is lowest (0.018) at +1.00 eV.", "The remaining notes are on the crystal's structure and ground state.", "In our runs, under 1% of the halogen-rich crystals that began from a measured structure were metals without moments. So the real crystal may distort, split its valences or take moments, and have a gap, though HSE06 seldom opened one in such a metal's own structure."]}, "run_times": {"this_property": ["Our DFT code, r²SCAN+rVV10 single point with density of states (12 atoms, 200 k-points, 1,500-point k-mesh for the density of states): 26 s on 16 vCPUs (AMD EPYC)."]}}